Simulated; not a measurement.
{"formula": "Al2(SeO3)3", "space_group": "P6_3/m", "property": "surface energy and band edges", "of": {"face": "(1 1 -2 2)", "termination": "O (out of SeO), with 2 O (out of 3 O) at 0.13 Å, SeO at 0.28 Å, 2 Al (out of Al2SeO) at 0.38 Å, SeO (out of Al2SeO) at 0.88 Å, O (out of 3 O) at 1.18 Å, Se (out of SeO) at 1.38 Å and 3 O at 1.88 Å beneath it as cut"}, "method": {"name": "r²SCAN on a slab, with HSE06 for the band edges that are marked so", "program": "dft", "known_error": "In our tests on ten faces, ionisation energies were on average 0.4 eV off in HSE06 and 0.8 in r²SCAN, and up to 1.1 and 1.7 too low (MgO), and seven faces' affinities 0.3 and 0.4 eV off on average, and up to 0.9 and 1.2; the surface energy is untested."}, "notes": ["The band edges are the crystal's own, and leave out the face's states in the gap.", "The cut isn't flat, but goes round some atoms.", "The cut breaks 8.5 Al–O (1.97 Å) bonds per nm², for the two new faces together.", "The slab is bare and stoichiometric. A learned potential (PET-OMat) chose its cut and starting positions, from which r²SCAN relaxed it, with its middle held. A reconstruction may have been missed.", "The remaining notes are on the crystal's structure and ground state.", "The gap in r²SCAN is typically 20 to 30% too narrow, by our tests."], "caution": "Some of these results are doubtful; see the notes after them.", "structure": {"cell": {"a": 7.749, "c": 7.12}, "sites": [["Al", "4f", "1/3", "2/3", 0.0562], ["Se", "6h", 0.3119, 0.0389, 0.25], ["O", "6h", 0.1264, 0.5302, 0.25], ["O", "12i", 0.1836, 0.755, 0.5646]], "relaxed_in": "r²SCAN", "starting_structure": "a guess, made by putting other elements into another crystal's structure, and relaxing or resizing it with learned potentials", "slab": {"atoms": 168, "thickness_A": 15.7, "surface_cell": {"a": 10.52, "b": 13.42, "gamma": 90.0}}}, "values": {"surface_energy_J_per_m2": 0.38, "ionisation_energy_eV": 7.25, "electron_affinity_eV": 1.91, "ionisation_energy_hse06_eV": 7.91, "electron_affinity_hse06_eV": 1.54, "gap_at_face_eV": 4.91, "filled_surface_states_above_valence_top_eV": 0.44, "tensile_surface_stress_averaged_over_directions_N_per_m": 0.5, "outer_atoms_move_out_from_slab_middle_A": {"O": 0.32}}, "ground_state": {"method": "r²SCAN", "program": "dft", "energy_above_hull_meV_per_atom": 0, "magnetic_order": "none"}, "notes_on_the_results": {"notes": ["The surface stress isn't converged with thickness: a thinner slab gives 0.8 N/m."]}, "run_times": {"this_property": ["The learned potential PET-OMat, first guess at the structure, which DFT may not use (28 atoms): 10 s on 4 vCPUs (AMD EPYC).", "The learned potential PET-OMat, screening and relaxations of candidate slabs, 4 runs: from 3.6 min (at most 128 atoms, 1 face) to 14 min (at most 200 atoms, 5 faces) on 16 vCPUs (AMD EPYC), summing to 36 min.", "r²SCAN relaxation in a fixed cell, 6 runs (cell with vacuum): from 19 s (56 atoms, 9 k-points, 8 steps) to 1.9 min (168 atoms, 4 k-points, 6 steps) on 16 vCPUs, summing to 6.3 min.", "r²SCAN single point, 8 runs (cell with vacuum): from 13 s (56 atoms, 9 k-points) to 2.6 min (168 atoms, 4 k-points) on 16 vCPUs, summing to 5.4 min.", "r²SCAN single point, 4 runs: from 16 s (56 atoms, 4 k-points, cell with vacuum) to 50 s (28 atoms, 40 k-points) on 4 vCPUs, summing to 2.2 min.", "r²SCAN single point with band energies, 3 runs (cell with vacuum): from 27 s (84 atoms, 9 k-points, bands at 16 k-points) to 4.4 min (168 atoms, 4 k-points, bands at 14 k-points) on 16 vCPUs, summing to 6.7 min.", "r²SCAN single point with band energies (28 atoms, 3×3×3 k-mesh, bands at 1 k-point): 19 s on 4 vCPUs (Intel Xeon).", "HSE06 single point with band energies (28 atoms, 3×3×3 k-mesh, bands at 5 k-points): 30 s on 16 vCPUs (AMD EPYC).", "HSE06 single point, 3 runs (cell with vacuum): from 55 s (56 atoms, 4 k-points) to 4.1 min (84 atoms, 4 k-points) on 16 vCPUs, summing to 6.8 min.", "Together these used 17 vCPU-hours.", "These runs were for 3 cuts of its faces together."]}}